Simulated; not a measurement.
{"formula": "Zn2SnO4", "space_group": "Cmmm", "property": "point defect", "of": {"defect": "Eu on Zn's site"}, "method": {"name": "HSE06 supercell at one k-point, with the atoms held where r²SCAN left them after a search in PBEsol, and corrected for its size", "program": "VASP 6.6.1, with our DFT code for the band gap and the permittivities, and pydefect 0.10.1 for the correction", "known_error": "Levels of a 4f shell weren't checked against measurement, but in r²SCAN Eu's lay 1.1 and 2.9 eV nearer the valence band, in two crystals, than an empirical model of spectra puts them."}, "notes": ["Charges from +3 to −1 were calculated, in a supercell of 63 atoms whose images lie 9.5 Å apart. There, at one mean-value k-point, away from Γ, VASP relaxed 21 defect structures with PBEsol, and then, with r²SCAN, the best at each charge that the defect held. A relaxation stops, often at its first step in the second functional, once it is predicted to gain under 4 meV more in the first or 8 meV in the second, and that gain is counted. One that runs out of steps may have up to 50 meV left. The size correction (after Kumagai and Oba) uses a static permittivity of 9 to 41 by axis.", "Each charge's spin was set by Hund's rule.", "The remaining notes are on the crystal's structure and ground state.", "The gap of an oxide of Zn, Cd, In or tetravalent Sn in r²SCAN is often half the real one."], "caution": "Some of these results are doubtful; see the notes after them.", "values": {"stable_charges": null, "transition_levels": null}, "structure": {"cell": {"a": 5.701, "b": 8.912, "c": 3.222}, "sites": [["Zn", "4i", 0, 0.163, 0], ["Sn", "2c", 0.5, 0, 0.5], ["O", "4g", 0.2533, 0, 0], ["O", "4j", 0, 0.2759, 0.5]], "relaxed_in": "r²SCAN", "starting_structure": "a guess, made by putting other elements into another crystal's structure, and relaxing or resizing it with learned potentials"}, "ground_state": {"method": "r²SCAN", "program": "our DFT code", "energy_above_hull_meV_per_atom": 51, "magnetic_order": "none"}, "notes_on_the_results": {"notes": ["VASP then ran HSE06 on three of the defect's structures and on the perfect cell, with the atoms held. Those are the states that were stable in r²SCAN or might become so, with any other spin that lay lowest in PBEsol but that neither of the two could hold, and the hybrid hasn't tested any other charge. The valence-band top is the perfect cell's highest level, moved by r²SCAN's step from its k-point to the true top, and the gap of 2.5 eV is HSE06's by our DFT code. These values leave out spin–orbit coupling, which hardly changes the ground state's gap.", "Its levels in HSE06 aren't settled, since not every run finished soundly.", "Counting from the valence-band top, the study from r²SCAN's energies, in the same gap, has (+1/0) not settled.", "These further numbers aren't settled. By HSE06's own states, at +3 and +1, (+3/+1) lies 0.23 eV above the valence-band top.", "The remaining notes are on the crystal's structure and ground state.", "Another structure of this formula, one from the Materials Project in space group Imma, lies 32 meV per atom below the crystal."]}, "run_times": {"this_property": ["Our DFT code, r²SCAN single point (7 atoms, 120 k-points): 4 s on 4 vCPUs (AMD EPYC).", "Our DFT code, HSE06 single point with band energies (7 atoms, 225 k-points, bands at 3 k-points): 39 s on 16 vCPUs (AMD EPYC).", "Our DFT code, r²SCAN single point with band energies (7 atoms, 250 k-points, bands at 4 k-points): 6 s on 4 vCPUs (AMD EPYC).", "Our DFT code, r²SCAN DFPT Γ-point phonons, permittivity and Born charges with their ground state (7 atoms, 288 k-points, further k-points of its own for the field's response): 37 s on 16 vCPUs (AMD EPYC).", "pydefect, finite-size charge corrections, 24 runs: 2 to 3 s each on 4 vCPUs (AMD EPYC), summing to 62 s.", "Its runs, timed or not, include those on the perfect crystal, and the semilocal search for the defect's structures."]}}